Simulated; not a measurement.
{"formula": "Na3Ag3CuCl8", "space_group": "C2/m", "property": "effective masses", "method": {"name": "r²SCAN without spin–orbit coupling or phonons, as the bare bands' conductivity masses, averaged over each edge's carriers at 300 K", "program": "The DFT code and BoltzTraP2 26.3.1"}, "notes": ["A carrier's mass is the harmonic mean over directions.", "The distance to the next band is the least at one k-point, among the states within 0.1 eV of the edge.", "The masses are averaged over magnetic domains.", "The moments are held in their order, which a real crystal may have lost at 300 K. Another order, even of nearly the same energy, can halve or double a heavy mass.", "Values are capped at 50 mₑ. A heavier mass is only rough, and the interpolation's noise can make it far too light.", "The remaining notes are on the crystal's structure and ground state.", "r²SCAN binds monovalent Cu in halides too weakly against divalent Cu and the metal, by 0.3 to 0.5 eV for each Cu atom in our tests against measurement. So it makes the real CuCl, CuBr and CuI unstable, and halides with less Cu too stable.", "r²SCAN can choose the wrong magnetic order, or give one to a crystal that really has none."], "caution": "Some of these results are doubtful; see the notes after them.", "values": {"electron_mass_mₑ": "over 50", "electron_masses_by_direction_mₑ": {"at 18° from c": 41, "along b": "over 50", "at 18° from the normal to the bc plane": "over 50"}, "electron_density_of_states_mass_mₑ": 15, "effective_density_of_conduction_states_at_300_K_per_cm3": 1.4e+21, "distance_to_the_next_conduction_band_of_its_spin_eV": 2.66, "hole_mass_mₑ": 2.5, "hole_masses_by_direction_mₑ": {"along c": 1.4, "along b": 2.3, "normal to the bc plane": 34}, "hole_density_of_states_mass_mₑ": 3.8, "effective_density_of_valence_states_at_300_K_per_cm3": 1.9e+20, "distance_to_the_next_valence_band_of_its_spin_eV": 0.0}, "structure": {"cell": {"a": 13.58, "b": 7.826, "c": 7.706, "beta": 123.92}, "sites": [["Na", "2a", 0, 0, 0], ["Na", "4f", 0.25, 0.25, 0.5], ["Ag", "2d", 0, 0.5, 0.5], ["Ag", "4e", 0.25, 0.25, 0], ["Cu", "2b", 0, 0.5, 0], ["Cl", "4i", 0.2432, 0, 0.7527], ["Cl", "4i", 0.2488, 0, 0.2507], ["Cl", "8j", 0.0021, 0.2902, 0.2158]], "relaxed_in": "r²SCAN", "starting_structure": "a calculated one from the Alexandria database"}, "ground_state": {"method": "r²SCAN", "program": "dft", "energy_above_hull_meV_per_atom": 22, "magnetic_order": "antiferromagnetic"}, "notes_on_the_results": {"notes": ["Electrons: 40.7 mₑ at 18° from c, 140 along b and 150 at 18° from the normal to the bc plane, with a harmonic mean of 78. Their density-of-states mass, with all bands and valleys, is 14.9 mₑ. At the edge's own wavevector, the next band of its spin lies 3.82 eV higher. Among the states within 0.1 eV of the edge, that vertical distance falls to about 2.66 eV.", "The gap of these bands, 0.43 eV, is well under HSE06's, 2.01, but HSE06 can overstate the gaps of such compounds, so either may be the nearer.", "The magnetic cell is twice as large as the crystal's primitive cell. That folds the bands, so the next band can be the same one, brought from another wavevector.", "The remaining notes are on the crystal's structure and ground state.", "Without a U, the gap in r²SCAN of a compound with moments on an open d shell can be several times too narrow."], "on_the_method": {"known_error": "We have no test on magnets or on bands as narrow as its electrons', whose masses depend strongly on the functional, and whose real carriers often hop as small polarons."}}, "run_times": {"this_property": ["r²SCAN single point with band energies, 9 runs (30 atoms, 64 k-points, spin-polarised): from 1.9 min (bands at 46 k-points) to 6.4 min (bands at 160 k-points) on 16 vCPUs (Intel Xeon), summing to 36 min.", "BoltzTraP2, band interpolation and Boltzmann transport (30 atoms, 16 bands, 583 irreducible k-points): 6 s on 4 vCPUs (Intel Xeon).", "Together these used 9.5 vCPU-hours."]}}